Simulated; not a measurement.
{"formula": "LuNi2B2C", "space_group": "I4/mmm", "property": "the elastic constants, and the bulk, shear and Young's moduli", "method": {"name": "small strains, starting from the crystal as relaxed in revPBE+D3", "program": "our DFT code", "run_in": "revPBE+D3", "as_run": ["Our DFT code strained the relaxed crystal, in revPBE+D3."], "in_general": "The cell is strained slightly along each independent direction, its atoms are relaxed, and the elastic constants are read from the stresses, in the ground state's own method and magnetic order. The moduli are Hill's means for a dense polycrystal at 0 K. They say how a perfect crystal gives at first, and nothing of when it yields or breaks. Our DFT code, VASP or ABINIT gives the forces and stresses, and our own scripts fit the constants to them. Outside our DFT code they also relax the atoms, and they correct VASP's stress for its cutoff."}, "notes": ["Our DFT code strained the relaxed crystal, in revPBE+D3."], "structure": {"cell": {"a": 3.428, "c": 10.451}, "sites": [["Lu", "2a", 0, 0, 0], ["Ni", "4d", 0, 0.5, 0.25], ["B", "4e", 0, 0, 0.3581], ["C", "2b", 0, 0, 0.5]], "relaxed_in": "revPBE+D3", "starting_structure": "a calculated one from the Materials Project"}, "values": {"bulk_modulus_in_GPa": 203, "shear_modulus_in_GPa": 80, "Young's_modulus_in_GPa": 211}, "notes_on_the_results": {"notes": ["Elastic constants in GPa (atoms relaxed under strains of about 2%, x along a and y in the plane of a and b): C₁₁ = 292, C₁₂ = 176, C₁₃ = 141, C₃₃ = 328, C₄₄ = 59.0, C₆₆ = 161.", "A polycrystal, by Hill's mean: bulk modulus 203 GPa, shear modulus 79.7 GPa, Young's modulus 211 GPa, Poisson's ratio 0.33."]}, "run_times": {"this_calculation": ["Our DFT code, revPBE+D3 relaxation in a fixed cell for the elastic constants, 4 runs (6 atoms, 20×20×20 k-mesh): from 33 s (4 steps) to 91 s (5 steps) on 16 vCPUs (AMD EPYC), summing to 4.3 min."]}}